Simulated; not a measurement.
{"formula": "VFeCoZn", "space_group": "F-43m", "property": "magnetocrystalline anisotropy and orbital moments", "method": {"name": "r²SCAN with spin–orbit coupling, in the projected form, by second variation, summed by tetrahedra", "program": "dft", "known_error": "On 20 ferromagnetic metals in our tests, given their measured structures and orders, it had the measured easy direction for 16 and the anisotropy constant within a factor of two for 10, but another order can reverse its sign. r²SCAN has no unique form for spins that can tilt. On 60 random magnets with small cells, in the DFT code but with smearing, older PAW data and coarser k-meshes, the spin–orbit part in its multicollinear form, which we trust less, differed from the projected form's by a median of 21%, and had the other sign for 6. In the projected form, second variation came within 10% of self-consistent runs for 56 of the 58 of those that had both."}, "notes": ["The anisotropy is for 0 K, and includes the dipolar energy. We haven't tested the orbital moments against measurements.", "The remaining notes are on the crystal's structure and ground state.", "r²SCAN puts the magnetic metals Cr, Fe and Co too low in energy beside many of their compounds, so one that has been made can seem unstable, most of all where that element is among its competing phases.", "r²SCAN can give a metal moments that are too large, or that the real one lacks, and can choose the wrong order."], "caution": "The crystal's structure or ground state is in some doubt; see the notes after the results.", "structure": {"cell": {"a": 5.751}, "sites": [["V", "4a", 0, 0, 0], ["Fe", "4c", 0.25, 0.25, 0.25], ["Co", "4d", 0.75, 0.75, 0.75], ["Zn", "4b", 0.5, 0.5, 0.5]], "relaxed_in": "r²SCAN", "starting_structure": "a calculated one from the Open Quantum Materials Database"}, "values": {"anisotropy_constant_MJ_per_m3": -0.14, "anisotropy_energy_meV_per_magnetic_atom": -0.02, "easy_plane_at_right_angles_to": "c", "direction_is_clear_of_the_k_point_error": true, "orbital_moments_μB": {"spins along c": {"Fe": 0.047, "Co": 0.059}, "spins along a": {"Fe": 0.044, "Co": 0.058}}}, "ground_state": {"method": "r²SCAN", "program": "dft", "energy_above_hull_meV_per_atom": 110, "magnetic_order": "antiferromagnetic"}, "notes_on_the_results": {"notes": ["In the calculated order, spins are opposed in 1/3 of the Co–Fe pairs at 2.88 Å and in 2/3 of the Co–Co pairs at 4.07 Å. The real crystal's pattern can be another.", "Spin–orbit coupling is added to the collinear state by second variation. In r²SCAN the spin moments within atomic spheres are Fe ±2.25, Co ±1.51 μB. The magnetic atoms are taken to be those of Fe and Co.", "The spins lie in the plane at right angles to c. Along c they cost 0.0203 meV per magnetic atom more, so K = −0.137 MJ/m³, to within about 0.019 from the k-points and how they are summed. The order has less symmetry than the crystal, and this is for the domain whose spins are reversed by the shortest step along [011] and kept by that along [110].", "In meV per magnetic atom, the energy along a less that along c is made of +0.017 from spin–orbit coupling in second variation with smearing, +0.006 from removing the smearing and −0.043 from the dipolar fields between the atoms (without a sample's shape). Half the change in each element's spin–orbit energy is V +0.028, Fe +0.006, Co −0.015, Zn +0.000. That splits what two elements cause together equally between them, and would add up to the first part if second order were exact.", "Orbital moments are means over a site's atoms, projected on orthogonalised (Löwdin) atomic orbitals, in second variation, and positive where parallel to the atom's spin.", "The dipolar part is summed over the spin density of the run without spin–orbit coupling. It leaves out each atom's field on itself, taking an atom to be all the points that lie nearest to it. With touching spheres as the atoms, it would be −0.041 meV per magnetic atom, in place of −0.043.", "In its projected form, r²SCAN sees the spin density only along the direction that is being tested, so a tilt of the spins away from that direction has no exchange field.", "The finest k-mesh has 4,536 points. The directions' energies are summed on it by tetrahedra, which have no smearing but converge more slowly with the k-mesh. The density, the spin and orbital moments and the elements' shares have a Gaussian smearing of 0.1 eV. The PAW data and the cutoff, of 561 eV, are the defaults of the DFT code.", "The remaining notes are on the crystal's structure and ground state.", "In its magnetic order, a distortion strains the crystal by up to 1.7%, which is averaged out in the structure that is given."]}, "run_times": {"this_property": ["r²SCAN single point (8 atoms, 567 k-points, spin-polarised): 26 s on 4 vCPUs (Intel Xeon).", "NumPy and SciPy, dipolar sum over the spin density: 4 s on 4 vCPUs (Intel Xeon).", "r²SCAN single point with force-theorem magnetic anisotropy, continued from the converged state (8 atoms, 567 k-points, 4,536-point k-mesh for the non-self-consistent bands, spin-polarised): 6.3 min on 4 vCPUs (Intel Xeon).", "Together these used 27 vCPU-minutes."]}}